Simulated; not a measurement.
{"property": "formation energy and charge levels of a defect in a 2D semiconductor or insulator", "host": "monolayer ZrNCl (β)", "formula": "ZrNCl", "defect": "a vacancy on a site of N", "symbol": "v_N", "series": ["Atoms on a site of N, in monolayer ZrNCl, with what is put in changing", "Monolayers with a vacancy on the site of an anion, with the host changing"], "method": "Plane-wave PAW DFT in our DFT code, on a free-standing monolayer that repeats only in its plane, with no symmetry and no vibrations. r²SCAN+rVV10 made 54 rough relaxations in a cell of 72 sites at one k-point, from different sites, remade bonds, random moves and net spins, and from the lowest neutral shapes among 120 relaxations in the learned potential PET-MAD and in another. r²SCAN+rVV10 relaxed the lowest few at each charge in the main cell of 162 sites at Γ, and HSE06, which has no dispersion here, relaxed the lowest few of those, and each charge's shape at the next. r²SCAN+rVV10 also tried HSE06's lowest. rev-vdW-DF2 relaxed only r²SCAN+rVV10's lowest, or failing that HSE06's. Each of these three functionals has its own lattice, which is held. Forces were brought under 0.025 eV/Å. The charges from −2 to +2 were tried. The screened hybrid is a single point on HSE06's structure. It is r²SCAN with a share of exact exchange that follows the sheet's calculated screening, from 16% at short range to 100% at long range. Spin–orbit coupling is only in the values that name it, which are single points with any moment along the normal. Each listed charge's lowest state in the main cell was tested by our DFT code's search for lower electronic states. A charged cell is corrected to a lone defect by our own form of the dielectric-slab correction (after Komsa and others, Phys. Rev. X 4, 031044), with r²SCAN+rVV10's static polarisabilities and the far atoms' potentials.", "lab_check_and_known_error": "This kind missed its lab check for levels, sites and ionisation energies, and passed it for the type of doping. The levels were measured by tunnelling in Mo and W dichalcogenides on substrates, while these sheets are free, and are themselves uncertain by 0.1 to 0.35 eV. With spin–orbit shifts added, HSE06's one-electron levels missed 21 measured depths by 0.30 eV on average (14% of the gap, against a mark of 10%), mostly by being shallower, and ordered 87% of clearly different pairs rightly. Its charge transition levels missed 12 by 0.29 eV (15%), the screened hybrid's by 0.27 (14%), and both ordered only 55% rightly. HSE06 had the measured type of doping in 24 of 26 cases, and the site, shape or spin in 10 of 14, some of them measured on thicker crystals, and two hosts' ionisation energies missed by 3% on average. Before doubtful measurements were set aside those were 25 of 29, 10 of 15 and, for three hosts, 6%. No formation energy was checked against a measurement. In r²SCAN+rVV10, and mostly in Mo and W dichalcogenides, a cell about twice as large moved formation energies and levels by 0.02 eV on average (under 1% of the mean energy or gap), though a shallow carrier's can move by 0.2. In that functional VASP repeated 49 formation energies to 0.02 eV on average (0.7% of their mean size), and 99 levels to under 0.01 eV (0.3% of the gap). In 59 cases from across this kind, a search with three times the starts found an HSE06 state that was over 0.1 eV lower (4% of a typical gap) at 10 of 195 charges, by up to 0.85 eV, though at none in a Mo or W dichalcogenide.", "definitions": "A defect counts as named while its guests stay near their sites and no other atom leaves its own by most of a bond. Other defects of the same atoms, such as swaps, weren't searched in full. Charge transition levels are thermodynamic, between the lowest shapes and spins found at each charge, and include the weakly screened energy of charging a sheet in vacuum. Of the band gaps, only the screened hybrid's and G₀W₀'s have that energy too, so a level just beyond another method's edge (a negative depth) can be inside a free sheet's gap. The screened hybrid's depths can be a few tenths of an eV too large, as its gap is mostly wider than G₀W₀'s and lacks spin–orbit coupling. A substrate or a dielectric would narrow the gap, and make donors and acceptors shallower. A carrier spreads over the cell if its mean weight on the outer half of the atoms is over 60% of that on all. A charge that is only such a carrier isn't counted, and a method that doesn't hold a charge has no value for its levels. A defect that is positive at mid-gap acts as a donor, and one that is negative as an acceptor, while a neutral one may still be a deep trap. There two charges are given where a level lies within 0.1 eV, and a neutral defect's spread carrier counts as given up. The screening length is 2π times the in-plane polarisability. One-electron levels are Kohn–Sham eigenvalues above that method's valence band, aligned by the far atoms with no charge correction. They're among the ten bands on either side of the last filled one, less those that spread over the cell. Without spin or spin–orbit coupling each holds two electrons. HSE06's solid reservoirs have r²SCAN+rVV10's cells, which are scaled to its own minimum unless they hold layers, chains or molecules. In a limit that is rich in one of the host's elements, the monolayer sets the other's, and no further compound is considered. A method in which the monolayer is unstable against its elements has no such limits. Heights count from the bent sheet, and nearest atoms are in Å from the defect's middle, with z along the normal. Moments are Hirshfeld's. A small v is a vacancy.", "notes": ["At the charge -1, HSE06 didn't hold a further electron at the defect.", "At the charge -2, r²SCAN+rVV10 didn't hold a further electron at the defect.", "The charge +3 wasn't tried, and may be stable too."], "host_values": {"lattice_constants_Å": {"HSE06": [3.604], "r²SCAN+rVV10": [3.604], "rev-vdW-DF2": [3.609]}, "bonds_in_HSE06_Å": {"Zr–N": [2.13, 2.15], "Zr–Cl": [2.75]}, "band_gap_eV": {"HSE06": 2.89, "screened hybrid": 3.88, "r²SCAN+rVV10": 2.19, "rev-vdW-DF2": 1.91, "r²SCAN+rVV10 with spin–orbit coupling": 2.19, "G₀W₀ from r²SCAN, on HSE06's structure": 3.54}, "valence_band_from_the_vacuum_eV": {"HSE06": -7.43, "screened hybrid": -7.97, "r²SCAN+rVV10": -6.95, "rev-vdW-DF2": -6.88, "r²SCAN+rVV10 with spin–orbit coupling": -6.95}, "static_screening_length_in_r²SCAN+rVV10_Å": 63.2, "carriers_trapped_by_the_perfect_sheet": {"about": "In the same cells and methods, the sheet with no defect was searched for a pair of holes or of electrons that traps itself, from joined atoms and broken bonds, and in HSE06 for a single carrier, from a few distortions. A positive depth means that they are lower trapped than in the band, and a negative one that the state is metastable. No barrier to trapping was calculated, and none of this was checked against a measurement.", "states": [{"carriers": "two holes", "structure_in_HSE06": "Of the host's atoms, these have drawn together: N–N from 2.69 to 1.55 Å.", "transition": "(+2/0)", "above_the_valence_band_eV": {"HSE06": -0.13, "screened hybrid": 0.3, "r²SCAN+rVV10": -0.67}}]}, "formation_energy_eV_per_formula_unit": {"HSE06": -5.98, "r²SCAN+rVV10": -6.49, "rev-vdW-DF2": -5.94}}, "formation_energy_when_neutral_eV": {"caution": "Some of these results are doubtful; see the notes after them.", "from N₂ gas": {"HSE06": 3.24, "r²SCAN+rVV10": 3.48, "rev-vdW-DF2": 3.14}, "notes_on_the_results": {"caution": ["A carrier spreads over the cell, so this value depends on the cell's size. In r²SCAN+rVV10 it moves by +0.24 eV from Γ to the zone's boundary."]}}, "charge_with_the_Fermi_level_at_mid_gap": {"HSE06": "+1", "screened hybrid": "+1", "r²SCAN+rVV10": "+1", "rev-vdW-DF2": "+1"}, "charges_stable_within_the_gap": {"HSE06": [2, 1, 0], "screened hybrid": [2, 1, 0]}, "charge_transition_levels": [{"transition": "(+2/+1)", "from_the_vacuum_eV": {"HSE06": -6.63, "screened hybrid": -6.67, "r²SCAN+rVV10": -6.64, "rev-vdW-DF2": -6.81, "r²SCAN+rVV10 with spin–orbit coupling": -6.64}, "above_the_valence_band_eV": {"HSE06": 0.79, "screened hybrid": 1.3, "r²SCAN+rVV10": 0.3, "rev-vdW-DF2": 0.07, "r²SCAN+rVV10 with spin–orbit coupling": 0.3}, "below_the_conduction_band_eV": {"HSE06": 2.1, "screened hybrid": 2.58, "r²SCAN+rVV10": 1.89, "rev-vdW-DF2": 1.84, "r²SCAN+rVV10 with spin–orbit coupling": 1.89}}, {"transition": "(+1/0)", "caution": "Some of these results are doubtful; see the notes after them.", "from_the_vacuum_eV": {"HSE06": -4.91, "screened hybrid": -4.88, "r²SCAN+rVV10": -5.07, "rev-vdW-DF2": -5.28, "r²SCAN+rVV10 with spin–orbit coupling": -5.07}, "above_the_valence_band_eV": {"HSE06": 2.52, "screened hybrid": 3.09, "r²SCAN+rVV10": 1.87, "rev-vdW-DF2": 1.6, "r²SCAN+rVV10 with spin–orbit coupling": 1.87}, "below_the_conduction_band_eV": {"HSE06": 0.37, "screened hybrid": 0.79, "r²SCAN+rVV10": 0.32, "rev-vdW-DF2": 0.32, "r²SCAN+rVV10 with spin–orbit coupling": 0.32}, "notes_on_the_results": {"caution": ["A carrier spreads over the cell, so this is a shallow, band-like level whose depth is mostly set by the cell's size, above all in the screened hybrid. In r²SCAN+rVV10 it moves by +0.24 eV from Γ to the zone's boundary."]}}], "agreement_of_the_methods": "HSE06, r²SCAN+rVV10 and rev-vdW-DF2 agree on the sign of the formation energy from the elements, and span 0.34 eV, or 10% of the largest. HSE06, screened hybrid, r²SCAN+rVV10 and rev-vdW-DF2 agree on its charge at mid-gap. From the vacuum, the 4 functionals' (+2/+1) levels span 0.18 eV, or 6% of HSE06's gap. From the vacuum, the 4 functionals' (+1/0) levels span 0.40 eV, or 14% of HSE06's gap.", "states": [{"charge": 2, "method": "HSE06", "net_spin_μB": 1, "structure": "A site of N is empty, and around it N–Zr is 2.10 Å, against 2.13 and 2.15 Å in the perfect sheet.", "largest_moments_μB": ["Zr 0.20", "Zr 0.20", "Zr 0.20", "Zr 0.12"], "one_electron_levels_in_the_gap_eV": {"HSE06": ["0.73: up, filled, 61% on Zr, 22% on N, 17% on Cl", "2.18: down, empty, 66% on Zr, 19% on N, 15% on Cl"], "r²SCAN+rVV10 with spin–orbit coupling": ["0.41: filled", "1.42: empty"]}, "charge_correction_eV": 3.47, "nearest_atoms": ["Zr -1.92 -1.11 1.35", "Zr 1.92 -1.11 1.35", "Zr 0.00 2.21 1.35", "Zr 0.00 0.00 -1.52", "N 0.00 1.93 -0.74", "N -1.68 -0.97 -0.74", "N 1.68 -0.97 -0.74", "Cl -1.68 0.97 3.01", "Cl 0.00 -1.93 3.01", "Cl 1.68 0.97 3.01", "N -1.79 3.15 0.88", "N 1.83 -3.12 0.88", "N 3.62 -0.02 0.88", "N 1.79 3.15 0.88", "N -1.83 -3.12 0.88", "N -3.62 -0.02 0.88", "Zr -1.81 3.12 -1.27", "Zr 1.80 -3.12 -1.27", "Zr 3.60 0.01 -1.27", "Zr 1.81 3.12 -1.27", "Zr -1.80 -3.12 -1.27", "Zr -3.60 0.01 -1.27", "Zr -3.62 2.09 1.32", "Zr 3.62 2.09 1.32", "Zr 0.00 -4.18 1.32"]}, {"charge": 1, "method": "HSE06", "net_spin_μB": 0, "structure": "A site of N is empty, and around it N–Zr is 2.10 Å, against 2.13 and 2.15 Å in the perfect sheet.", "one_electron_levels_in_the_gap_eV": {"HSE06": ["1.08: filled, 70% on Zr, 17% on N, 13% on Cl"], "r²SCAN+rVV10 with spin–orbit coupling": ["0.83 (×2): filled"]}, "charge_correction_eV": 0.87, "nearest_atoms": ["Zr -1.85 -1.07 1.30", "Zr 1.85 -1.07 1.30", "Zr 0.00 2.13 1.30", "Zr 0.00 0.00 -1.43", "N -1.72 -1.00 -0.79", "N 1.73 -1.00 -0.79", "N 0.00 1.99 -0.79", "Cl -1.70 0.98 3.02", "Cl 0.00 -1.96 3.02", "Cl 1.69 0.98 3.02", "N 1.81 -3.12 0.86", "N 1.79 3.13 0.86", "N -1.81 -3.12 0.86", "N -1.79 3.13 0.86", "N 3.61 -0.01 0.86", "N -3.61 -0.01 0.86", "Zr 1.80 -3.12 -1.29", "Zr -1.80 -3.12 -1.28", "Zr -1.80 3.11 -1.28", "Zr 3.60 0.00 -1.28", "Zr 1.80 3.11 -1.29", "Zr -3.60 0.00 -1.28", "Zr -3.61 2.08 1.30", "Zr 3.61 2.08 1.30", "Zr 0.00 -4.17 1.30"]}, {"charge": 0, "method": "HSE06", "net_spin_μB": 1, "structure": "A site of N is empty, and around it N–Zr is 2.09 (×3) and 2.10 (×3) Å, against 2.13 and 2.15 Å in the perfect sheet.", "electrons_spread_over_the_cell": 1, "one_electron_levels_in_the_gap_eV": {"HSE06": ["1.03: up, filled, 71% on Zr, 17% on N, 12% on Cl", "1.05: down, filled, 71% on Zr, 17% on N, 12% on Cl"], "r²SCAN+rVV10 with spin–orbit coupling": ["0.79 (×2): filled"]}, "nearest_atoms": ["Zr -1.84 -1.06 1.29", "Zr 1.84 -1.07 1.29", "Zr 0.00 2.13 1.30", "Zr 0.00 -0.01 -1.43", "N 0.00 1.98 -0.80", "N 1.73 -0.99 -0.80", "N -1.74 -0.99 -0.80", "Cl 1.69 0.98 3.02", "Cl -1.69 0.98 3.03", "Cl 0.00 -1.96 3.03", "N 3.60 -0.01 0.86", "N -3.60 -0.01 0.86", "N 1.79 3.13 0.86", "N -1.79 3.13 0.86", "N -1.82 -3.12 0.86", "N 1.82 -3.12 0.86", "Zr -1.80 3.12 -1.28", "Zr 1.79 -3.12 -1.28", "Zr 1.80 3.12 -1.28", "Zr -1.79 -3.12 -1.28", "Zr 0.00 -4.16 1.29", "Zr 3.60 0.01 -1.28", "Zr -3.60 0.01 -1.28", "Zr -3.61 2.08 1.29", "Zr 3.61 2.08 1.30"]}], "run_times": ["r²SCAN+rVV10 single point in our DFT code (72 atoms): 18 s on 4 vCPUs (AMD EPYC).", "r²SCAN+rVV10 rough relaxations of the search, up to eight in turn, in our DFT code, 13 runs (71 atoms): 31 to 1,653 s each on 4 vCPUs (AMD EPYC, Intel Xeon).", "relaxations with a learned potential, and not DFT (71 atoms): 8 s on one shared H100.", "relaxations with the learned potential PET-MAD, and not DFT (71 atoms): 96 s on 16 vCPUs (Intel Xeon).", "r²SCAN+rVV10 single point in our DFT code, 5 runs (161 to 162 atoms): 46 to 220 s each on 16 vCPUs (AMD EPYC, Intel Xeon).", "r²SCAN+rVV10 relaxation in our DFT code, 6 runs (161 atoms): 86 to 519 s each on 16 vCPUs (AMD EPYC, Intel Xeon).", "HSE06 single point in our DFT code (162 atoms): 19 s on one H200.", "HSE06 relaxation in our DFT code, 3 runs (161 atoms): 301 to 798 s each on 16 vCPUs (AMD EPYC, Intel Xeon).", "HSE06 relaxation in our DFT code, 2 runs (161 atoms): 11 to 17 s each on one H200.", "HSE06 relaxation in our DFT code (161 atoms): 18 s on one H100.", "HSE06 search for a lower electronic state in our DFT code (161 atoms): 1,434 s on 16 vCPUs (AMD EPYC).", "r²SCAN+rVV10 search for a lower electronic state in our DFT code, 3 runs (161 atoms): 355 to 658 s each on 16 vCPUs (Intel Xeon, Intel Xeon 6975P-C).", "screened hybrid single point in our DFT code (162 atoms): 34 s on one H200.", "screened hybrid single point with a search for a lower electronic state in our DFT code, in which at least one calculation stopped for want of memory (161 atoms): 900 s on 16 vCPUs (AMD EPYC).", "screened hybrid single point with a search for a lower electronic state in our DFT code, 3 runs (161 atoms): 57 to 143 s each on one H100.", "rev-vdW-DF2 single point in our DFT code (162 atoms): 36 s on 16 vCPUs (AMD EPYC).", "rev-vdW-DF2 relaxation with a search for a lower electronic state in our DFT code, 3 runs (161 atoms): 110 to 218 s each on 16 vCPUs (AMD EPYC, Intel Xeon).", "r²SCAN+rVV10 spin–orbit single point in our DFT code (162 atoms): 17 s on one H200.", "r²SCAN+rVV10 spin–orbit single point with a search for a lower electronic state in our DFT code, 3 runs (161 atoms): 28 to 46 s each on one H100.", "HSE06 search for a lower electronic state in our DFT code, in which at least one calculation stopped for want of memory, 2 runs (161 atoms): 1,887 to 3,601 s each on 16 vCPUs (AMD EPYC 9755).", "HSE06 search for a lower electronic state in our DFT code, 2 runs (161 atoms): 1,145 to 2,792 s each on 60 vCPUs (Intel Xeon)."]}